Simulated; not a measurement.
{"formula": "LuWO4", "space_group": "P2/c", "property": "surface energy and band edges", "of": {"face": "(1 1 -1)", "termination": "O, with 2 O at 0.19 Å beneath it as cut"}, "method": {"name": "r²SCAN+U (U = 3 eV on W) on a slab, with HSE06 for the band edges that are marked so", "program": "dft", "known_error": "Magnets with a gap are untested, and on ten faces of other crystals ionisation energies were on average 0.8 eV too low in r²SCAN and 0.4 eV off in HSE06, and up to 1.7 and 1.1 too low. No slab in those tests had a U."}, "notes": ["Those differ slightly, which adds to the error of any difference between the runs, and can by itself fail a check.", "The slab was started in the crystal's magnetic order, and no other was tried at the face.", "The moments are sizes, for each element's outermost atoms, however deep those lie. Each is within a sphere whose radius is about 0.4 of its atom's shortest bond, so a change in that bond at the face changes the value by that alone.", "The cut breaks 8.8 Lu–O (2.29 Å) and 4.4 W–O (1.95 Å) bonds per nm², for the two new faces together.", "The slab is bare and stoichiometric. A learned potential (PET-OMat) chose its cut and starting positions, from which r²SCAN+U relaxed it, with its middle held. A reconstruction may have been missed.", "The values leave out spin–orbit coupling.", "The remaining notes are on the crystal's structure and ground state.", "The gap in r²SCAN+U may be too narrow, but a U on Mo or W can also open a gap in a crystal that is really a metal.", "The magnetic orders were compared without spin–orbit coupling, which is strong on W, and can change which is lowest.", "r²SCAN+U can choose the wrong magnetic order, or give one to a crystal that really has none.", "A U can give moments to a compound with one d electron that really has none, as it does the metal SrVO₃, and VO₂, whose ions really pair."], "caution": "Some of these results are doubtful; see the notes after them.", "structure": {"cell": {"a": 5.07, "b": 5.38, "c": 5.214, "beta": 96.29}, "sites": [["Lu", "2e", 0, 0.2348, 0.25], ["W", "2f", 0.5, 0.6978, 0.25], ["O", "4g", 0.2422, 0.0838, 0.6012], ["O", "4g", 0.2625, 0.4353, 0.9851]], "relaxed_in": "r²SCAN+U (U = 3 eV on W)", "starting_structure": "a calculated one from the Materials Project", "slab": {"atoms": 72, "thickness_A": 18.7, "surface_cell": {"a": 6.86, "b": 7.39, "gamma": 116.7}}}, "values": {"surface_energy_J_per_m2": 0.92, "ionisation_energy_eV": 5.12, "electron_affinity_eV": 3.58, "ionisation_energy_hse06_eV": 4.88, "electron_affinity_hse06_eV": 3.34, "gap_at_face_eV": 1.54, "tensile_surface_stress_averaged_over_directions_N_per_m": 3.3, "outer_atoms_move_out_from_slab_middle_A": {"O": -0.03}, "moment_within_spheres_of_topmost_atoms_μB": {"W": 0.37}, "their_moment_within_spheres_in_the_crystal_μB": {"W": 0.4}}, "ground_state": {"method": "r²SCAN+U", "program": "dft", "energy_above_hull_meV_per_atom": 9, "magnetic_order": "antiferromagnetic"}, "notes_on_the_results": {"notes": ["In HSE06 the crystal and the slab may have their open shells in different states, so its band edges are less sure.", "In the slab's middle, the orbitals that have a U started from the crystal's own filling. Near its faces they went on from a thinner slab's, which had started from that too. The free atoms were slightly shaken. Some or all of the outer W ions ended in another filling than the crystal's. The outer ions' other fillings weren't searched, and one may lie lower.", "The remaining notes are on the crystal's structure and ground state.", "Learned potentials relaxed some other structures of this formula and put them higher, and DFT didn't calculate them, so one may still be lower.", "A U works against bonds between atoms of Mo or W, and favours moments in their place. In this crystal, atoms of Mo or W have moments, and their polyhedra share edges or faces. Not all such neighbours really bond. But if these do, their moments, their couplings and the gap may be false, and a form with shorter bonds may be more stable. An oxide may also seem much more stable than it is: of 36 with such moments, the U lowered the energy above the hull in 28, and by over 100 meV per atom in 11."]}, "run_times": {"this_property": ["The learned potential PET-OMat, first guess at the structure, which DFT may not use (12 atoms): 11 s on 4 vCPUs (AMD EPYC).", "The learned potential PET-OMat, screening and relaxations of candidate slabs, 3 runs (at most 96 atoms): from 93 s (1 face) to 4.8 min (12 faces) on 16 vCPUs (Intel Xeon), summing to 7.9 min.", "r²SCAN+U relaxation in a fixed cell, 3 runs (spin-polarised): from 13 s (12 atoms, 72 k-points, 5 steps) to 1.7 min (24 atoms, 16 k-points, cell with vacuum, 10 steps) on 16 vCPUs (AMD EPYC), summing to 3.4 min.", "r²SCAN+U relaxation in a fixed cell (12 atoms, 80 k-points, spin-polarised, 6 steps): 4 s on one H100 GPU.", "r²SCAN+U single point, 3 runs (spin-polarised): from 15 s (12 atoms, 80 k-points) to 66 s (24 atoms, 16 k-points, cell with vacuum) on 4 vCPUs, summing to 2.2 min.", "r²SCAN+U single point (48 atoms, 9 k-points, spin-polarised, cell with vacuum): 33 s on 16 vCPUs (AMD EPYC).", "r²SCAN+U relaxation in a fixed cell, 5 runs (spin-polarised): from 52 s (24 atoms, 40 k-points, 6 steps) to 4.7 min (72 atoms, 8 k-points, cell with vacuum, 7 steps) on 16 vCPUs (Intel Xeon), summing to 14 min.", "r²SCAN+U single point, 8 runs (spin-polarised): from 8 s (24 atoms, 9 k-points, cell with vacuum) to 1.9 min (72 atoms, 8 k-points, cell with vacuum) on 16 vCPUs, summing to 7.1 min.", "r²SCAN+U single point with band energies, 3 runs (spin-polarised, cell with vacuum): from 99 s (36 atoms, 16 k-points, bands at 38 k-points) to 4.0 min (72 atoms, 9 k-points, bands at 20 k-points) on 16 vCPUs, summing to 7.4 min.", "r²SCAN+U single point with band energies (12 atoms, 54 k-points, bands at 1 k-point, spin-polarised): 21 s on 4 vCPUs (Intel Xeon).", "HSE06 single point with band energies (12 atoms, 54 k-points, bands at 4 k-points, spin-polarised): 41 s on 16 vCPUs (AMD EPYC).", "PBEsol+U single point, 2 runs (12 atoms, 3×3×3 k-mesh, spin-polarised): 6 to 9 s each on 4 vCPUs.", "PBEsol+U search for the lowest filling of the orbitals (12 atoms, 3×3×3 k-mesh, spin-polarised, light settings): 36 s on 4 vCPUs (Intel Xeon 6975P-C).", "HSE06 single point with band energies (12 atoms, 54 k-points, bands at 4 k-points, spin-polarised): 2.0 min on 16 vCPUs (AMD EPYC).", "HSE06 single point, 3 runs (spin-polarised, cell with vacuum): from 17 min (24 atoms, 9 k-points) to 52 min (48 atoms, 6 k-points) on 16 vCPUs, summing to 1.9 h.", "Together these used 42 vCPU-hours and 4 s of an H100.", "These runs were for 3 cuts of its faces together."]}}